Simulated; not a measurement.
{"formula": "C12H18N6O", "space_group": "C2/c", "property": "band gap", "method": {"name": "HSE06, without phonons or spin–orbit coupling, but for the values that name the coupling", "program": "dft", "known_error": ""}, "notes": ["Coordinates of k are in the reciprocal axes of the conventional cell."], "structure": {"cell": {"a": 9.245, "b": 12.004, "c": 11.596, "beta": 96.54}, "sites": [["C", "8f", 0.0298, 0.1361, 0.0946], ["C", "8f", 0.1201, 0.1246, 0.3837], ["C", "8f", 0.1541, 0.3422, 0.6482], ["C", "8f", 0.1882, 0.3263, 0.3537], ["C", "8f", 0.1757, 0.4551, 0.6376], ["C", "8f", 0.2438, 0.224, 0.0596], ["H", "8f", 0.0628, 0.0782, 0.8012], ["H", "8f", 0.0615, 0.2923, 0.6641], ["H", "8f", 0.0844, 0.0558, 0.085], ["H", "8f", 0.0979, 0.4782, 0.1405], ["H", "8f", 0.1193, 0.341, 0.2724], ["H", "8f", 0.1332, 0.3561, 0.4257], ["H", "8f", 0.1892, 0.2269, 0.8751], ["H", "8f", 0.2136, 0.3617, 0.939], ["H", "8f", 0.2077, 0.1322, 0.6495], ["O", "4e", 0, 0.8723, 0.25], ["N", "8f", 0.0943, 0.229, 0.085], ["N", "8f", 0.1842, 0.0249, 0.3816], ["N", "8f", 0.2163, 0.2074, 0.3656]], "relaxed_in": "r²SCAN+rVV10", "starting_structure": "a measured one from the Crystallography Open Database"}, "values": {"band_gap_eV": 3.94, "gap_type": "indirect", "valence_top_at": "zone-boundary point k = (0.5, 0.5, −0.5)", "conduction_bottom_at": "zone-boundary point k = (0, 1, 0)", "least_direct_gap_eV": 4.0, "least_direct_gap_at": "zone-boundary point k = (0.5, 0.5, −0.5)", "band_gap_with_spin_orbit_eV": 3.94}, "ground_state": {"method": "r²SCAN+rVV10", "program": "dft", "energy_above_hull_meV_per_atom": 199, "band_gap_eV": 3.13, "magnetic_order": "none"}, "notes_on_the_results": {"notes": ["Spin–orbit coupling doesn't change the gap in r²SCAN on this structure, and so is taken not to change HSE06's.", "The remaining notes are on the crystal's structure and ground state.", "Its volume ends 6% smaller than in the measured structure from which it began. The calculation leaves out thermal and zero-point expansion."]}, "run_times": {"this_property": ["HSE06 single point with band energies (74 atoms, 8 k-points, bands at 5 k-points): 28 s on 16 vCPUs (AMD EPYC).", "r²SCAN single point, 2 runs (74 atoms): 9 s (18 k-points) and 14 s (63 k-points) on 16 vCPUs (AMD EPYC).", "r²SCAN single point with band energies, 2 runs (74 atoms, 18 k-points): 20 s (bands at 53 k-points) and 21 s (bands at 54 k-points) on 16 vCPUs.", "r²SCAN+SOC single point with band energies (74 atoms, 18 k-points, with a search for the band edges over many further k-points): 20 s on 16 vCPUs (AMD EPYC).", "Together these used 30 vCPU-minutes.", "Of these, the runs added for a study of the band edges with spin–orbit coupling (methods run: r²SCAN, r²SCAN+SOC) used 22 vCPU-minutes.", "A calculation may also rest on runs that weren't added for it."]}}